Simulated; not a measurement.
{"formula": "ScMn2BC", "space_group": "Cmcm", "property": "magnetic ordering temperature, exchange couplings and magnons", "method": {"name": "r²SCAN linear response, with a classical Monte Carlo", "program": "The DFT code and UppASD 6.0.2"}, "notes": ["The spins are turned slightly, with all the electrons free to relax, and the energy is mapped on E = −Σ J e·e over pairs of unit vectors, so a positive J favours parallel spins.", "The model leaves out anisotropy, which can hold a collinear order against a small gain.", "The Curie–Weiss temperature is much rougher than an ordering temperature, and can have the wrong sign where couplings compete.", "A coupling's neighbours are the number of such pairs that an atom of its first site has, on average.", "The remaining notes are on the crystal's structure and ground state.", "r²SCAN can give a metal moments that are too large, or that the real one lacks, and can choose the wrong order."], "caution": "Some of these results are doubtful; see the notes after them.", "structure": {"cell": {"a": 3.287, "b": 10.073, "c": 6.575}, "sites": [["Sc", "4c", 0, 0.4586, 0.25], ["Mn", "8f", 0, 0.1764, 0.0627], ["B", "4c", 0, 0.7373, 0.25], ["C", "4a", 0, 0, 0]], "relaxed_in": "r²SCAN", "starting_structure": "a calculated one from the Alexandria database"}, "values": {"neel_temperature_K": null, "mean_field_temperature_K": null, "curie_weiss_temperature_K": -257, "model_keeps_the_order": false, "magnon_bandwidth_meV": null, "mean_spins_with_what_they_induce_μB": {"Mn": 1.49}, "chief_couplings": [{"pair": "Mn–Mn", "distance_Å": 2.36, "neighbours": 2, "spins": "opposed", "J_meV": -23.3}, {"pair": "Mn–Mn", "distance_Å": 2.46, "neighbours": 1, "spins": "parallel", "J_meV": -60.2}, {"pair": "Mn–Mn", "distance_Å": 3.29, "neighbours": 2, "spins": "parallel", "J_meV": 30.8}, {"pair": "Mn–Mn", "distance_Å": 3.65, "neighbours": 1, "spins": "opposed", "J_meV": 19.2}, {"pair": "Mn–Mn", "distance_Å": 3.96, "neighbours": 4, "spins": "opposed", "J_meV": -17.3}, {"pair": "Mn–Mn", "distance_Å": 4.11, "neighbours": 2, "spins": "parallel", "J_meV": 8.4}, {"pair": "Mn–Mn", "distance_Å": 4.11, "neighbours": 1, "spins": "parallel", "J_meV": -4.1}, {"pair": "Mn–Mn", "distance_Å": 4.91, "neighbours": 2, "spins": "opposed", "J_meV": -9.9}]}, "ground_state": {"method": "r²SCAN", "program": "dft", "energy_above_hull_meV_per_atom": 43, "magnetic_order": "antiferromagnetic", "kind_of_order_is_decided_in_this_method": false}, "notes_on_the_results": {"notes": ["In this calculation it is a metal.", "All of one atom's couplings add up to: Mn +122 meV. In such a sum each counts as positive where it favours this order. The model fades them out between 12 and 24 Å, and each sum is of the faded ones, though the chief couplings are given whole. In the model, parallel spins lie 94 meV per spin above this order, with the structure held.", "Cooled in UppASD, the model ends in another collinear order, 57 meV per spin below this order. That gain is 48.2% of the cooled state's energy. In that state the Mn–Mn pairs at 2.36 Å that are opposed in this order have a mean cosine of +1.00, and the Mn–Mn pairs at 2.46 Å that are parallel in this order have a mean cosine of −1.00.", "In a classical Monte Carlo (UppASD) the cooled state orders at 715 K, against 911 K in mean field. Since that state isn't the collinear order that was calculated, neither of its temperatures is given as a value. Couplings from small turns may not hold so far from the calculated order, so they suggest only that turning some spins would lower it.", "The response is on a k-mesh of 750 points, with a smearing of 0.1 eV.", "A metal's distant couplings converge slowly. In our test on 142 metals of up to 16 atoms, by the force theorem, a k-mesh 1.5 times as fine, with the couplings faded out by 36 Å, changed the mean-field temperature by a median 1%. It changed those stiffnesses and magnon speeds that we would give as values by a median 3%, and one in ten by over 14%, and it reversed the order's stability against small turns in 9 of the metals.", "The remaining notes are on the crystal's structure and ground state.", "The magnetic order is undecided, since the lowest states are too close to rank with confidence."]}, "run_times": {"this_property": ["r²SCAN single point (10 atoms, 144 k-points, spin-polarised, light settings): 12 s on 4 vCPUs (AMD EPYC).", "r²SCAN single point with exchange couplings (10 atoms, 750 k-points, spin-polarised): 22 min on 16 vCPUs (Intel Xeon).", "UppASD, classical Heisenberg Monte Carlo temperature scan with the model's ground state (4 spins and 4,256 couplings per cell, supercells of some thousands of spins): 8.2 min on 4 vCPUs (AMD EPYC).", "Together these used 6.5 vCPU-hours."]}}